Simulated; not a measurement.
{"formula": "TlGaTe2", "space_group": "I4/mcm", "property": "sound speeds, the Debye temperature, and rough estimates of the thermal conductivity", "method": {"name": "Christoffel's equation for sound, starting from the crystal as relaxed in r²SCAN", "program": "dft", "run_in": "r²SCAN", "by_quantity": ["Debye temperature, longitudinal speed of sound, transverse speed of sound: r²SCAN, from the elastic constants"], "in_general": "The elastic constants, from strained cells in the ground state's own method, give the speeds and the Debye temperature. Cahill's model gives the conductivity of a glass, and Slack's formula a rough one for the crystal, with no scattering calculated and the anharmonicity guessed from Poisson's ratio. In our test on 51 measured crystals, with r²SCAN's elastic constants, Slack's was typically off by a factor of 2.6, either way. The ground state's own program gives the stresses. Our own scripts fit the elastic constants to them, and apply the published formulas."}, "values": {"longitudinal_sound_speed_of_a_polycrystal_in_km/s": 2.53, "shear_sound_speed_of_a_polycrystal_in_km/s": 1.44, "Debye_mean_of_the_sound_speeds_in_km/s": 1.58, "highest_sound_speed_in_any_direction_in_km/s": 3.12, "lowest_sound_speed_in_any_direction_in_km/s": 1.2, "acoustic_impedance_of_a_polycrystal_in_MRayl": 17.5, "Debye_temperature_from_the_elastic_constants_in_K": 149, "least_lattice_thermal_conductivity_at_300_K_by_Cahill's_model_in_W/(m_K)": 0.3, "lattice_thermal_conductivity_at_300_K_by_Slack's_formula_in_W/(m_K)": 1.5}, "structure": {"cell": {"a": 8.591, "c": 6.885}, "sites": [["Tl", "4a", 0, 0, 0.25], ["Ga", "4b", 0, 0.5, 0.25], ["Te", "8h", 0.1664, 0.6664, 0]], "relaxed_in": "r²SCAN", "starting_structure": "a measured one from the Crystallography Open Database"}, "notes_on_the_results": {"notes": ["Sound, from the elastic constants by the DFT code's r²SCAN: in a polycrystal 2.53 km/s lengthwise and 1.44 in shear, from a bulk modulus of 25.2 GPa, a shear modulus of 14.3 GPa and a density of 6.92 g/cm³. Its acoustic impedance is 17.5 MRayl.", "The three waves' speeds in km/s are 2.32, 1.46 and 1.35 along a; 3.12, 1.46 and 1.46 along c. Over all directions they range from 1.20 to 3.12.", "Debye temperature: 149 K, from a mean speed of 1.58 km/s, which is over the single crystal's directions and weights the slowest waves most.", "Cahill's model gives 0.30 W/(m K) at 300 K for the conductivity that its lattice would have as a glass, which is roughly the least that it could have.", "Slack's formula gives 1.5 W/(m K) at 300 K, for 8 atoms in the primitive cell and a Grüneisen parameter of 1.56, which is only guessed from Poisson's ratio, 0.26. No scattering of phonons was calculated."]}, "run_times": {"this_calculation": ["r²SCAN relaxation in a fixed cell for the elastic constants, 5 runs (8 atoms, 192 k-points): from 5 s (1 step) to 34 s (4 steps) on 16 vCPUs (AMD EPYC), summing to 68 s."]}}